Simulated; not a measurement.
{"formula": "Cs2TeI6", "space_group": "Fm-3m", "property": "point defect", "of": {"defect": "Sr on Cs's site"}, "method": {"name": "DD-RSH-CAM supercell at one k-point, with the atoms held where r²SCAN+rVV10 left them after a search in PBEsol, and corrected for its size", "program": "VASP 6.6.1, with our DFT code for the band gap and the permittivities, and pydefect 0.10.1 for the correction", "known_error": "Seventeen donors' levels were 0.19 eV from measured ones on average, but the six deeper than 0.1 eV were 0.4 off and the worst 1.7."}, "notes": ["Charges from +1 to −1 were calculated, in a supercell of 54 atoms whose images lie 14.3 Å apart. There, at one mean-value k-point, away from Γ, VASP relaxed twelve defect structures with PBEsol, and then, with r²SCAN+rVV10, the best at each charge that the defect held. A relaxation stops, often at its first step in the second functional, once it is predicted to gain under 4 meV more in the first or 8 meV in the second, and that gain is counted. One that runs out of steps may have up to 50 meV left. The size correction (after Kumagai and Oba) uses a static permittivity of 9.0.", "VASP then ran DD-RSH-CAM on four of the defect's structures and on the perfect cell, with the atoms held. Those are the states that were stable in r²SCAN or might become so, and the hybrid hasn't tested any other charge. The valence-band top is the perfect cell's highest level, moved by r²SCAN's step from its k-point to the true top, and the gap of 2.3 eV is DD-RSH-CAM's by our DFT code. These values leave out spin–orbit coupling, which narrows the ground state's gap by 0.23 eV. DD-RSH-CAM's share of exact exchange falls from 100% at short range to 19% at long range, which is the inverse of the crystal's electronic permittivity, and is half way between at 0.4 Å.", "Only the nearest neighbours are listed, so longer bonds may be left out.", "The remaining notes are on the crystal's structure and ground state.", "The gap of a halide in r²SCAN+rVV10 is typically 25 to 35% too narrow, by our tests.", "With spin–orbit coupling a gap in r²SCAN+rVV10 is usually too narrow, so it needn't be nearer the real one than the gap without."], "caution": "Some of these results are doubtful; see the notes after them.", "values": {"host_band_gap_eV": 2.26, "stable_charges": null, "transition_levels": [{"charges": "+1/0", "above_valence_band_eV": null, "below_conduction_band_eV": null}, {"charges": "0/-1", "above_valence_band_eV": null, "below_conduction_band_eV": null}]}, "structure": {"cell": {"a": 11.683}, "sites": [["Cs", "8c", 0.25, 0.25, 0.25], ["Te", "4a", 0, 0, 0], ["I", "24e", 0.252, 0, 0]], "relaxed_in": "r²SCAN+rVV10", "starting_structure": "a calculated one from the Materials Project"}, "ground_state": {"method": "r²SCAN+rVV10", "program": "our DFT code", "energy_above_hull_meV_per_atom": 0, "magnetic_order": "none"}, "notes_on_the_results": {"notes": ["As the Fermi level rises through the gap, the defect's charge seems to go from +1 to 0, then −1. (+1/0) isn't settled: at a charge of 0, the study in r²SCAN, with self-interaction taken out, traps its electron, and the hybrid binds it less than that study does, and by under 0.6 eV if at all, on a structure from that study. Whatever that state's energy, the charges +1 and −1 cross 2.07 eV above the valence-band top and 0.19 eV below the conduction-band bottom, so the donor level is at least that deep. (0/−1) isn't settled: at a charge of 0, the study in r²SCAN, with self-interaction taken out, traps its electron, and the hybrid binds it less than that study does, and by under 0.6 eV if at all, on a structure from that study. The charge of −1 may not be stable at all, since the state at a charge of 0 may lie lower.", "Counting from the valence-band top, the study from r²SCAN+rVV10's energies, in HSE06's gap of 1.8 eV, has (+1/0) at 1.40 eV. That puts (+1/0) 0.37 eV below HSE06's conduction-band bottom. That study's energy at a charge of 0 isn't plain r²SCAN's, whose self-interaction tends to spread a carrier. The trapped electron's energy is taken from its orbital, as calculated in the same structure without that carrier.", "At a charge of +1, it has 8 I at 3.47 to 3.64 Å, where Cs had 12 I at 4.13 Å (of which 4 I are now 5.13 to 5.22 Å away), and lies 1.1 Å off the site, and 4 I atoms have moved 0.6 to 0.8 Å towards the defect's site. At a charge of −1, it has 8 I at 3.34 to 3.71 Å, where Cs had 12 I at 4.13 Å (of which 4 I are now 5.25 to 5.35 Å away), and lies 1.3 Å off the site, and 5 I atoms have moved 0.7 to 0.9 Å off their sites.", "With self-interaction taken out, the study in r²SCAN traps an electron 0.37 eV from the conduction-band bottom, at a charge of 0. Methods can differ by half an eV or more on such a carrier, even on one structure.", "At a charge of −1 at least one starting structure didn't settle, or rearranged the whole cell, and is left out.", "These further numbers aren't settled. A state at a charge of 0 isn't counted, since a carrier is bound less than in r²SCAN with its self-interaction taken out. If it is counted, then by DD-RSH-CAM's own states, at +1, 0 and −1, (+1/0) lies 0.27 eV below the conduction-band bottom, and (0/−1) lies 0.11 eV below the conduction-band bottom.", "No starting structure put a second electron into the first one's distortion, so a state with two may lie lower than any here, which would deepen its level or add one."]}, "run_times": {"this_property": ["Our DFT code, r²SCAN DFPT permittivity and Born charges with their ground state (9 atoms, 4×4×4 k-mesh, further k-points of its own for the field's response): 16 s on 16 vCPUs (Intel Xeon).", "Our DFT code, RPA@r²SCAN dielectric matrix at one q-point with its ground state (9 atoms, 1 k-point, 1,663 empty bands, 150 eV screening cutoff): 36 s on 16 vCPUs (Intel Xeon).", "Our DFT code, DD-RSH-CAM single point (9 atoms, 4×4×4 k-mesh): 68 s on 16 vCPUs (Intel Xeon).", "Our DFT code, DD-RSH-CAM's screened stand-in single point with band energies (9 atoms, 4×4×4 k-mesh, bands at 1 k-point): 86 s on 16 vCPUs (Intel Xeon).", "Our DFT code, r²SCAN single point, 2 runs (9 atoms): 7 s (3×3×3 k-mesh) and 9 s (5×5×5 k-mesh) on 4 vCPUs (Intel Xeon).", "Our DFT code, r²SCAN single point with band energies, 3 runs (9 atoms, 3×3×3 k-mesh): from 9 s (bands at 15 k-points) to 11 s (bands at 22 k-points) on 4 vCPUs (Intel Xeon), summing to 30 s.", "Our DFT code, HSE06 single point (9 atoms, 4×4×4 k-mesh): 51 s on 16 vCPUs (Intel Xeon).", "Our DFT code, r²SCAN single point with band energies (9 atoms, 4×4×4 k-mesh, bands at 4 k-points): 11 s on 4 vCPUs (Intel Xeon).", "Our DFT code, r²SCAN DFPT Γ-point phonons, permittivity and Born charges with their ground state (9 atoms, 4×4×4 k-mesh, further k-points of its own for the field's response): 54 s on 16 vCPUs (Intel Xeon).", "pydefect, finite-size charge corrections, 22 runs: 2 to 3 s each on 4 vCPUs (AMD EPYC), summing to 49 s.", "Its runs, timed or not, include those on the perfect crystal, and the semilocal search for the defect's structures."]}}